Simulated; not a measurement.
{"series": "The residual resistivity of CoSi2 (fluorite) with C on sites of Si", "what_changes": "their number", "about": "These values are gathered from the members' own records, and the series may have further members that aren't given here. A pair of members is compared in the methods that have both. The methods disagree on it if two put it in opposite orders, each by more than any stated margin, and it's otherwise too close to tell if one is within that margin. Signs are counted likewise. A percentage is null where the mean size is within the margin. Agreement between methods doesn't show that they're right.", "quantities": [{"quantity": "the residual resistivity, in µΩ·cm", "methods_and_checks": ["The Kubo–Greenwood formula on plane-wave DFT in VASP, with our own extrapolation from an added scattering rate η to none, in three random supercells of about 200 sites, with their atoms at rest after relaxations by a learned potential and then PBEsol. The cells' scatter leaves a value unsure by several per cent or more, in all the methods alike, so close members' order is unsure. We didn't calculate whether a crystal would hold so much disorder. We compared about 680 of our results with about 3 defects for each 100 sites, in PBEsol, with the dilute limit by another method and program, which they needn't match exactly. In hosts with ample carriers, about 530 defects with no spin gave a median of 0.99 times that limit, with four fifths between 0.78 and 1.22 times, and all between 0.3 and 2.5. Another 70 weak scatterers, whose limit is under 5 µΩ·cm, gave 0.8 to 2.3 times, and 34 that were run with spin 0.2 to 1.9. In semimetals and other hosts with few carriers, 46 gave 0.1 to 3.3 times. That leaves out the cases that we call unresolved and ten whose guests lay in another place, and no larger amount was compared. The functionals share these errors, so their spread is no bound on them. This method narrowly passed its lab check on crystals. r²SCAN (or PBEsol, for three with moments) was off by a factor of 1.32 on average, where our limit for passing is 1.35, against the measured residual resistivities of 21 crystals with 2 to 26% of vacancies or solutes. It gave 0.6 to 1.3 times the measured value, but 3.5 times for one nitride whose perfect crystal is unstable. It put in the right order all ten pairs that differ only in amount, and whose measured values differ by over 20%. None had interstitials or exchanged atoms, and none was of NiAl, TiN, Ru, Mo, Rh or Ir."], "members": [{"member": "2.9 for each 100 of all its sites, which is 4% of its Si sites", "note": "In the relaxation up to 7 of a cell's atoms on sites moved by over 0.6 Å, so many of its defects may have changed their form, and the name says only how they began.", "r²SCAN": 81.4, "PBEsol": 77.7, "LDA": 76.8}, {"member": "5.8 for each 100 of all its sites, which is 9% of its Si sites", "note": "In the relaxation up to 20 of a cell's atoms on sites moved by over 0.6 Å, so many of its defects may have changed their form, and the name says only how they began. A relaxation stopped early, with forces of up to 0.15 eV/Å and pressures of up to 0.4 GPa.", "r²SCAN": 194.0, "PBEsol": 182.0, "LDA": 180.0}, {"member": "12.1 for each 100 of all its sites, which is 18% of its Si sites", "note": "Above about 300 µΩ·cm, localisation and the functionals' too small gaps matter, so the true value may be far higher. In the relaxation up to 20% of a cell's atoms on sites moved by over 0.6 Å, so the lattice has partly rebuilt itself, and the name says only how it began. A relaxation stopped early, with forces of up to 0.26 eV/Å and pressures of up to 0.4 GPa.", "r²SCAN": 361.0, "PBEsol": 328.0, "LDA": 322.0}], "agreement": {"margin": 2.0, "all methods": {"on_each_member's_sign": {"agree": 3, "disagree": 0}, "on_each_pair's_order": {"agree": 3, "disagree": 0}}, "PBEsol against r²SCAN": {"on_each_member's_sign": {"agree": 3, "disagree": 0}, "on_each_pair's_order": {"agree": 3, "disagree": 0}, "mean_difference": -16.2, "mean_absolute_difference_as_percent_of_the_mean_size": 7.7, "mean_absolute_difference_in_changes_between_members_as_percent_of_their_mean_size": 10.5}, "LDA against r²SCAN": {"on_each_member's_sign": {"agree": 3, "disagree": 0}, "on_each_pair's_order": {"agree": 3, "disagree": 0}, "mean_difference": -19.2, "mean_absolute_difference_as_percent_of_the_mean_size": 9.1, "mean_absolute_difference_in_changes_between_members_as_percent_of_their_mean_size": 12.3}}}]}